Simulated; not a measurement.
{"formula": "PuRhAsH", "space_group": "P4/nmm", "property": "magnetic ground state among collinear orders", "method": {"name": "r²SCAN", "program": "dft", "known_error": "On compounds of Ce, Yb and the actinides in our tests, it told rightly whether a magnet has a net moment or is an antiferromagnet in 29 of 41, and gave moments to 30 of 43 that have no magnetic order."}, "notes": ["The moments are spins alone, and a site's is that within a sphere whose radius is about 0.4 of its atom's shortest bond.", "The values with spin–orbit coupling rest on a further run, with no atom moved and the spins started along c. All the others leave it out. A small change in an actinide's spin doesn't show that the coupling matters little.", "A partly filled 5f shell has several states in r²SCAN, and a calculation can end in one that is up to 0.1 eV per atom above the lowest, with another gap and another ranking of the magnetic orders. In our tests, r²SCAN's volumes for metals with moments on plutonium ran from 6% too small to 10% too large.", "The moments on plutonium are the spins alone, without the orbital moment, which opposes the spin and is usually as large or larger. The real moments on plutonium, and their order, may be quite different, and in many such metals they vanish. With five 5f electrons plutonium's real moment is about 1 μB at most, and with six it is zero, so a larger spin here doesn't mean a larger real moment.", "The fillings of the 5f orbitals in these states weren't compared, so some of the difference between them may not be a coupling of the spins.", "DFT can miss strong correlation in the 5f bands of plutonium, so the real states at the Fermi level may be quite different.", "r²SCAN can give a metal moments that are too large, or that the real one lacks, and can choose the wrong order."], "caution": "Some of these results are doubtful; see the notes after them.", "structure": {"origin_choice": 2, "cell": {"a": 4.018, "c": 7.506}, "sites": [["Pu", "2c", 0.25, 0.25, 0.3441], ["Rh", "2a", 0.75, 0.25, 0], ["As", "2c", 0.25, 0.25, 0.8042], ["H", "2b", 0.75, 0.25, 0.5]], "relaxed_in": "r²SCAN", "starting_structure": "a calculated one from the Alexandria database"}, "values": {"magnetic_order": "antiferromagnetic", "kind_of_order_is_decided_in_this_method": true, "net_moment_μB_per_formula_unit": 0.0, "site_moments_μB": {"Pu": [4.43, -4.43]}, "with_spin_orbit": {"sizes_of_spin_moments_μB": {"Pu": 4.2}}, "without_it_on_the_same_k_points": {"sizes_of_spin_moments_μB": {"Pu": 4.43}}, "list_of_orders": [{"order": "the ground state's order (spins opposed in half of the Pu–Pu pairs at 3.69 Å, all at 4.03 Å, half at 5.87 Å and all at 7.48 Å)", "energy_meV_per_magnetic_atom": -84}, {"order": "spins opposed in half of the Pu–Pu pairs at 3.69 Å, all at 4.03 Å, half at 5.87 Å and none at 7.48 Å", "energy_meV_per_magnetic_atom": -76}, {"order": "spins opposed in half of the Pu–Pu pairs at 3.69 Å, half at 4.03 Å, half at 5.87 Å and all at 7.48 Å", "energy_meV_per_magnetic_atom": -43}, {"order": "spins opposed in half of the Pu–Pu pairs at 3.69 Å, half at 4.03 Å, half at 5.87 Å and none at 7.48 Å", "energy_meV_per_magnetic_atom": -42}, {"order": "spins opposed in all of the Pu–Pu pairs at 3.69 Å, none at 4.03 Å, all at 5.87 Å and none at 7.48 Å", "energy_meV_per_magnetic_atom": -32}, {"order": "parallel spins", "energy_meV_per_magnetic_atom": 0}]}, "ground_state": {"method": "r²SCAN", "program": "dft", "energy_above_hull_meV_per_atom": 0}, "notes_on_the_results": {"notes": ["By their coarse meshes of k-points, the list's energies can be several meV off.", "Spins are opposed in half of the Pu–Pu pairs at 3.68 Å and in all at 4.02 Å.", "This is the lowest state found from eight collinear starts. The list's distances and energies, per Pu, are from rougher runs with fewer k-points, on the structure to which parallel spins first relaxed. With the two compared states relaxed and with the full k-points, this state lies 77 meV per Pu below parallel spins. The list leaves out further states, from −40 up.", "Parallel spins gain 11.0 meV per Pu by a distortion that changes the crystal's symmetry, to which an opposed order led, and the comparison allows for that. Much of that gain may come from another filling of the f orbitals, and not from the atoms' moves."]}}